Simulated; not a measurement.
{"formula": "Sr6Te3Se2S", "space_group": "C2/m", "property": "large polarons", "method": {"name": "r²SCAN+rVV10, by Fröhlich's model and Feynman's solution of it, from the band masses, the Born charges and the vibrations at Γ, with the response to a field in r²SCAN", "program": "dft", "known_error": "In our tests on six simple semiconductors and halides, the electrons' coupling lay within 20% of the value that follows from measurements in five (listed by Devreese, arXiv:cond-mat/0004497) and was half of it in CuCl (whose measured phonon we took from memory), and holes, edges of d or f bands and compounds of Pb, Bi or Po weren't tested."}, "notes": ["Spin–orbit coupling is left out. Where an edge is made of the levels of Te or Se, other than s levels, it can change that carrier's mass severalfold, and the other values change with the mass.", "Masses are in electron masses, at the polar phonons' energy from each band edge, and α is the Fröhlich coupling. The model leaves out short-range forces, which can trap a carrier whatever its α.", "Here k is in the reciprocal vectors of the cell that is given.", "The remaining notes are on the crystal's structure and ground state.", "The gap in r²SCAN+rVV10 is typically 20 to 30% too narrow, by our tests.", "With spin–orbit coupling a gap in r²SCAN+rVV10 is usually too narrow, so it needn't be nearer the real one than the gap without."], "caution": "Some of these results are doubtful; see the notes after them.", "structure": {"cell": {"a": 19.791, "b": 4.529, "c": 9.09, "beta": 103.54}, "sites": [["Sr", "4i", 0.1604, 0, 0.5901], ["Sr", "4i", 0.1699, 0, 0.0749], ["Sr", "4i", 0.4973, 0, 0.2646], ["Te", "2a", 0, 0, 0], ["Te", "4i", 0.3326, 0, 0.6657], ["Se", "4i", 0.334, 0, 0.1679], ["S", "2c", 0, 0, 0.5]], "relaxed_in": "r²SCAN+rVV10", "starting_structure": "a calculated one from the Alexandria database"}, "values": {"electron_frohlich_coupling": null, "electron_polaron_binding_meV": null, "electron_polaron_mass_m_e": null, "hole_frohlich_coupling": 1.88, "hole_polaron_binding_meV": 47, "hole_polaron_mass_m_e": 0.9, "mean_longitudinal_polar_phonon_meV": 25}, "ground_state": {"method": "r²SCAN+rVV10", "program": "dft", "energy_above_hull_meV_per_atom": 27, "magnetic_order": "none"}, "notes_on_the_results": {"notes": ["ε∞ is 5.05 and ε₀ is 10.5, and 1/ε∞ − 1/ε₀, as a mean over directions, is 0.103. The longitudinal polar modes that screen most lie between 20 and 27 meV.", "Electrons, at the zone-boundary point k = (1, 0, 0): the conductivity mass is 0.37, and α uses ⟨√m⟩² = 0.41. Summed over the polar modes, α is 1.56, and with a mean phonon of 25 meV the length √(ħ/2mω) is 19.4 Å. The polaron is bound by 39.1 meV, and its mass is 0.52. With the band's anisotropy, the coupling is taken to add to the polaron's mass as α = 1.77 would in a round band. By direction and band, the masses run from about 0.27 to 1.2 or more, so one mass stands for them only roughly. None of these numbers for the electrons counts as a value, since in r²SCAN+rVV10 another valley at the zone-boundary point k = (0.5, 0.5, 0), or a flat stretch of the band, lies within 0.05 eV of their edge, and the model leaves that out.", "Holes, at Γ: the conductivity mass is 0.62, and α uses ⟨√m⟩² = 0.60, over 2 bands. Summed over the polar modes, α is 1.88, and with a mean phonon of 25 meV the length √(ħ/2mω) is 16.1 Å. The polaron is bound by 47.4 meV, and its mass is 0.90. The bands' mixing, which is left out, would make the polaron heavier. By direction and band, the masses run from about 0.21 to 1.1 or more, so one mass stands for them only roughly."]}, "run_times": {"this_property": ["r²SCAN+rVV10 finite-difference Γ-point phonons with their ground state (12 atoms, 36 k-points): 2.6 min on 16 vCPUs (Intel Xeon).", "r²SCAN DFPT permittivity and Born charges with their ground state (12 atoms, 36 k-points, further k-points of its own for the field's response): 72 s on 16 vCPUs (AMD EPYC).", "r²SCAN+rVV10 single point with band energies, 2 runs (12 atoms, 24 k-points, bands at 105 k-points): 13 to 27 s each on 16 vCPUs.", "r²SCAN+rVV10 single point with band energies, 2 runs (12 atoms, 24 k-points, bands at 22 k-points): 21 to 28 s each on 4 vCPUs (Intel Xeon).", "Together these used 75 vCPU-minutes."]}}